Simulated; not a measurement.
{"formula": "CuSi2P3", "space_group": "Cc", "property": "point defect", "of": {"defect": "P vacancy", "site": ["P", "4a", 0.1176, 0.0832, 0.3729]}, "method": {"name": "DD-RSH-CAM supercell at one k-point, with the atoms held where r²SCAN left them after a search in PBEsol, and corrected for its size", "program": "VASP 6.6.1, with our DFT code for the band gap and the permittivities, and pydefect 0.10.1 for the correction", "known_error": "Seven anion vacancies' levels were 0.2 eV from measured ones on average."}, "notes": ["Those differ slightly, which adds to the error of any difference between the runs, and can by itself fail a check.", "Charges from +3 to −1 were calculated, in a supercell of 48 atoms whose images lie 9.8 Å apart. There, at one mean-value k-point, away from Γ, VASP relaxed 15 defect structures with PBEsol, and then, with r²SCAN, the best at each charge that the defect held. A relaxation stops, often at its first step in the second functional, once it is predicted to gain under 4 meV more in the first or 8 meV in the second, and that gain is counted. One that runs out of steps may have up to 50 meV left. The size correction (after Kumagai and Oba) uses a static permittivity of 12.4 to 13.1 by axis, from our DFT code's perturbation theory with r²SCAN. That functional gives this crystal a direct gap of only 0.52 eV, so the permittivity is a rough one, from a coarse k-mesh that avoids the points of high symmetry. Of three sites it is on the one that is lowest at a charge of +3, by 0.63 and 0.79 eV in PBEsol. Its other charges were started only there, and on another site its levels may differ."], "caution": "Some of these results are doubtful; see the notes after them.", "values": {"host_band_gap_eV": 0.92}, "structure": {"cell": {"a": 6.383, "b": 11.104, "c": 6.389, "beta": 109.06}, "sites": [["Cu", "4a", 0, 0.0859, 0], ["Si", "4a", 0.0054, 0.249, 0.497], ["Si", "4a", 0.4834, 0.0824, 0.4958], ["P", "4a", 0.1176, 0.0832, 0.3729], ["P", "4a", 0.1245, 0.2526, 0.8769], ["P", "4a", 0.1267, 0.4183, 0.374]], "relaxed_in": "r²SCAN", "starting_structure": "a calculated one from the Alexandria database"}, "ground_state": {"method": "r²SCAN", "program": "our DFT code", "energy_above_hull_meV_per_atom": 0, "magnetic_order": "none"}, "notes_on_the_results": {"notes": ["VASP then ran DD-RSH-CAM on three of the defect's structures and on the perfect cell, with the atoms held. Those are the states that were stable in r²SCAN or might become so, and the hybrid hasn't tested any other charge. The valence-band top is the perfect cell's highest level, moved by r²SCAN's step from its k-point to the true top, and the gap of 0.9 eV is DD-RSH-CAM's by our DFT code. DD-RSH-CAM's share of exact exchange falls from 100% at short range to 8% at long range, which is the inverse of the crystal's electronic permittivity, and is half way between at 0.4 Å. In our tests DD-RSH-CAM gives Cu₂O its measured gap, but makes those of CuCl, CuBr and CuI 0.5 to 0.8 eV too wide.", "A carrier is widely spread in the hybrid. In so small a cell its exchange with itself and the size correction then make its level too deep, so that isn't settled. In our tests such acceptors came out 0.15 to 0.35 eV deeper than measured.", "As the Fermi level rises through the gap, the defect's charge seems to go from +1 to 0, then −1. (+1/0) isn't settled, and came out 0.21 eV above the valence-band top and 0.71 eV below the conduction-band bottom. (0/−1) isn't settled, and came out 0.44 eV above the valence-band top and 0.47 eV below the conduction-band bottom.", "Counting from the valence-band top, the study from r²SCAN's energies, in HSE06's gap of 1.0 eV, has (0/−1) at 0.12 eV. That puts (0/−1) 0.86 eV below HSE06's conduction-band bottom. Not all of that study's levels are settled.", "At a charge of +1, its 2 nearest Si (at first 2.21 Å away) move about 0.2 Å inwards, and its 2 nearest Cu (at first 2.26 Å away) move by up to 0.1 Å outwards and 0.9 Å inwards. At a charge of 0, with one unpaired electron and 41% of the atoms' spin on two Si and one Cu, its 2 nearest Si (at first 2.21 Å away) move about 0.3 Å inwards, and its 2 nearest Cu (at first 2.26 Å away) move by 0.5 to 0.8 Å inwards. At a charge of −1, its 2 nearest Si (at first 2.21 Å away) move by 0.2 to 0.8 Å inwards, and its 2 nearest Cu (at first 2.26 Å away) move about 0.35 Å inwards.", "At a charge of −1, DD-RSH-CAM leaves a force of 0.7 eV/Å, net of any in the perfect cell, on an atom, so that state might gain up to some tenths of an eV by relaxing. At a charge of +1 a carrier has a wide orbital, which in so small a cell gains up to 0.16 eV too much by exchange with itself, so it may be bound that much less.", "The remaining notes are on the crystal's structure and ground state.", "At its size, the gap in r²SCAN is typically 20 to 40% too narrow, by our tests, and can be under half the real one."]}, "run_times": {"this_property": ["Our DFT code, r²SCAN DFPT permittivity and Born charges with their ground state (12 atoms, 192 k-points, further k-points of its own for the field's response): 4.4 min on 16 vCPUs (AMD EPYC).", "Our DFT code, RPA@r²SCAN dielectric matrix at one q-point with its ground state (12 atoms, 3 k-points, 893 empty bands, 150 eV screening cutoff): 22 s on 16 vCPUs (AMD EPYC).", "Our DFT code, DD-RSH-CAM single point (12 atoms, 80 k-points): 1.8 min on 16 vCPUs (AMD EPYC).", "Our DFT code, DD-RSH-CAM's screened stand-in single point with band energies (12 atoms, 80 k-points, bands at 4 k-points): 2.6 min on 16 vCPUs (AMD EPYC).", "Our DFT code, r²SCAN single point (12 atoms, 36 k-points): 8 s on 4 vCPUs (AMD EPYC).", "Our DFT code, HSE06 single point with band energies (12 atoms, 80 k-points, bands at 4 k-points): 1.9 min on 16 vCPUs (AMD EPYC).", "Our DFT code, r²SCAN single point with band energies (12 atoms, 100 k-points, bands at 4 k-points): 13 s on 4 vCPUs (AMD EPYC).", "Our DFT code, r²SCAN DFPT permittivity and Born charges with their ground state (12 atoms, 36 k-points): 66 s on 16 vCPUs (AMD EPYC).", "Our DFT code, r²SCAN DFPT Γ-point phonons with their ground state (12 atoms, 36 k-points): 7.7 min on 16 vCPUs (AMD EPYC).", "pydefect, finite-size charge corrections, 16 runs: 2 to 4 s each on 4 vCPUs, summing to 38 s.", "Its runs, timed or not, include those on the perfect crystal, and the semilocal search for the defect's structures."]}}